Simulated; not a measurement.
{"formula": "PaPuCl5", "space_group": "P2_1/m", "property": "effective masses", "method": {"name": "r²SCAN+rVV10 without spin–orbit coupling or phonons, as the bare bands' conductivity masses, averaged over each edge's carriers at 300 K", "program": "The DFT code and BoltzTraP2 26.3.1"}, "notes": ["A carrier's mass is the harmonic mean over directions.", "The distance to the next band is the least at one k-point, among the states within 0.1 eV of the edge.", "A density-of-states mass is that of one band with both spins which would hold as many carriers.", "The moments are held in their order, which a real crystal may have lost at 300 K. Another order, even of nearly the same energy, can halve or double a heavy mass.", "Values are capped at 50 mₑ. A heavier mass is only rough, and the interpolation's noise can make it far too light.", "In reality an actinide's 5f bands are much changed by spin–orbit coupling and by correlation, which are left out, so the figures for any edge that is made of them are only a rough guide.", "Coordinates of k are in the reciprocal axes of the conventional cell.", "The remaining notes are on the crystal's structure and ground state.", "Few compounds of Pa have been made, so a missing competing phase is likelier than usual.", "A partly filled 5f shell has several states in r²SCAN, and a calculation can end in one that is up to 0.1 eV per atom above the lowest, with another gap and another ranking of the magnetic orders.", "The ground state's moments on protactinium and plutonium are the spins alone, without the orbital moments that spin–orbit coupling brings. The real moments on protactinium and plutonium, and their order, may be quite different, or they may vanish.", "The ground state's two gaps alone don't show whether spin–orbit coupling has inverted the bands.", "r²SCAN+rVV10 can choose the wrong magnetic order, or give one to a crystal that really has none."], "caution": "Some of these results are doubtful; see the notes after them.", "structure": {"cell": {"a": 7.415, "b": 3.927, "c": 12.46, "beta": 88.96}, "sites": [["Pa", "2e", 0.0782, 0.25, 0.1646], ["Pu", "2e", 0.5813, 0.25, 0.6609], ["Cl", "2e", 0.1702, 0.25, 0.7729], ["Cl", "2e", 0.1424, 0.25, 0.3829], ["Cl", "2e", 0.4533, 0.25, 0.172], ["Cl", "2e", 0.6464, 0.25, 0.4298], ["Cl", "2e", 0.8135, 0.25, 0.9912]], "relaxed_in": "r²SCAN+rVV10", "starting_structure": "a calculated one from the Alexandria database"}, "values": {"electron_mass_mₑ": 25, "electron_masses_by_direction_mₑ": {"along b": 12, "at 3° from [101]": 28, "at 25° from [10−1]": "over 50"}, "electron_density_of_states_mass_mₑ": 12, "effective_density_of_conduction_states_at_300_K_per_cm3": 1e+21, "conduction_bottom_at": "near k = (0.5, 0.17, 0.5)", "distance_to_the_next_conduction_band_of_its_spin_eV": 0.0, "distance_to_the_conduction_bottom_of_the_other_spin_eV": 0.2, "hole_mass_mₑ": 7.2, "hole_masses_by_direction_mₑ": {"along b": 2.9, "along [101]": 14, "at 29° from [10−1]": "over 50"}, "hole_density_of_states_mass_mₑ": 5.1, "effective_density_of_valence_states_at_300_K_per_cm3": 2.9e+20, "valence_top_at": "Γ", "distance_to_the_next_valence_band_of_its_spin_eV": 0.0, "distance_to_the_valence_top_of_the_other_spin_eV": "over 3"}, "ground_state": {"method": "r²SCAN+rVV10", "program": "dft", "energy_above_hull_meV_per_atom": 46, "magnetic_order": "ferromagnetic", "kind_of_order_is_decided_in_this_method": false}, "notes_on_the_results": {"notes": ["Electrons, whose edge lies at a point near k = (0.5, 0.17, 0.5): 12.1 mₑ along b, 28.2 at 3° from [101] and 290 at 25° from [10−1], with a harmonic mean of 24.7. Their density-of-states mass, that of one band with both spins which would hold as many carriers as all their valleys do, is 11.9 mₑ. At the edge's own wavevector, the next band of its spin lies 0.07 eV higher. Among the states within 0.1 eV of the edge, that vertical distance falls to zero. The other spin's edge lies about 0.20 eV higher.", "Holes, whose edge lies at Γ: 2.90 mₑ along b, 14.3 along [101] and 410 at 29° from [10−1], with a harmonic mean of 7.19. Their density-of-states mass, that of one band with both spins which would hold as many carriers as all their valleys do, is 5.15 mₑ. At the edge's own wavevector, the next band of its spin lies 0.06 eV lower. Among the states within 0.1 eV of the edge, that vertical distance falls to zero. The other spin's edge lies about 3.84 eV lower.", "HSE06 puts the conduction bottom at zone-boundary point k = (0.5, 0, 0.5), so the electrons' masses may differ from these.", "HSE06 puts the valence top at zone-boundary point k = (0.5, 0, 0.5), so the holes' masses may differ from these.", "The gap of these bands, 0.28 eV, is well under HSE06's, 0.68, so their edges may be other states than the real ones, or have other shapes.", "The remaining notes are on the crystal's structure and ground state.", "The crystal's strongest bonds, judged by their lengths, formed layers before its relaxation, and now form a three-dimensional network.", "The magnetic order is undecided, since the runs disagree on how the lowest states rank.", "The magnetic order is in doubt, since the runs that ranked the orders may have filled the orbitals differently.", "An earlier run with moments ended about 48 meV per atom below the ground state that is given, in a state of the electrons that the final runs didn't find again. So the crystal's energy is probably too high by about that, and the differences between its magnetic orders are in doubt.", "r²SCAN puts the filled 5f levels of protactinium and plutonium too high and the empty ones too low, so the real gap may be much wider than r²SCAN's, as it was by 1.5 to 2 eV in our tests of three dioxides."], "on_the_method": {"known_error": "We have no test on magnets or on bands as narrow as its electrons' and holes', whose masses depend strongly on the functional, and whose real carriers often hop as small polarons."}}, "run_times": {"this_property": ["r²SCAN+rVV10 single point with band energies, 5 runs (14 atoms, 120 k-points, spin-polarised): from 84 s (bands at 1 k-point) to 2.9 min (bands at 320 k-points) on 16 vCPUs (AMD EPYC), summing to 11 min.", "BoltzTraP2, band interpolation and Boltzmann transport (14 atoms, 16 bands, 172 irreducible k-points): 6 s on 4 vCPUs (AMD EPYC).", "Together these used 2.9 vCPU-hours."]}}